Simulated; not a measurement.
{"formula": "La8SnBi5", "space_group": "I-4", "property": "surface energy and work function", "of": {"face": "(1 0 1)", "terminations": ["Bi, with LaBi at 0.80 Å beneath it as cut", "La, with Bi at 0.14 Å and 2 La at 1.05 Å beneath it as cut"]}, "method": {"name": "r²SCAN+rVV10 on a slab", "program": "dft", "known_error": "In our r²SCAN tests on four faces of Fe and Ni, work functions were 0.25 to 1.0 eV too low, and Fe's mean surface energy matched measurement; other magnets' are untested."}, "notes": ["The slab was started in the crystal's magnetic order, and no other was tried at the face.", "The surface stress is rough: in our test on one face of a metal, it went from 0.8 to 1.9 N/m with the mesh and the thickness.", "The cut breaks 16.0 La–Bi (3.28 to 3.57 Å), 5.8 La–La (3.75 to 3.89 Å) and 1.5 La–Sn (3.52 Å) bonds per nm², for the two new faces together.", "The slab's two sides differ, so its energy and stress are their means, and any pair of numbers is in the order of the terminations.", "The slab is bare and stoichiometric. A learned potential (PET-OMat) chose its cut and starting positions, from which r²SCAN+rVV10 relaxed it, with its middle held. A reconstruction may have been missed, and no other thickness was tried.", "The values leave out spin–orbit coupling."], "caution": "The crystal's structure or ground state is in some doubt; see the notes after the results.", "values": {"mean_surface_energy_J_per_m2": 0.97, "work_function_eV": [3.61, 3.06], "mean_tensile_surface_stress_averaged_over_directions_N_per_m": 0.4, "outer_atoms_move_out_from_slab_middle_A": [{"Bi": -0.2}, {"La": -0.18}]}, "structure": {"cell": {"a": 9.84, "c": 9.865}, "sites": [["La", "8g", 0.0693, 0.178, 0.3015], ["La", "8g", 0.0704, 0.3155, 0.9465], ["Sn", "2a", 0, 0, 0], ["Bi", "2c", 0, 0.5, 0.25], ["Bi", "8g", 0.1234, 0.2509, 0.6237]], "relaxed_in": "r²SCAN+rVV10", "starting_structure": "a calculated one from the Alexandria database", "slab": {"atoms": 28, "thickness_A": 13.9, "surface_cell": {"a": 8.53, "b": 8.53, "gamma": 70.5}}}, "ground_state": {"method": "r²SCAN+rVV10", "program": "dft", "energy_above_hull_meV_per_atom": 11, "magnetic_order": "ferromagnetic"}, "notes_on_the_results": {"notes": ["Another cut of this face gives 0.97 J/m², as the mean of its two sides.", "The remaining notes are on the crystal's structure and ground state.", "DFT often gives a metal weak moments that the real one lacks, so this one's may not be real."]}, "run_times": {"this_property": ["The learned potential PET-OMat, first guess at the structure, which DFT may not use (14 atoms): 9 s on 4 vCPUs (Intel Xeon).", "The learned potential PET-OMat, screening and relaxations of candidate slabs, 4 runs (at most 96 atoms): from 50 s (1 face) to 3.3 min (12 faces) on 16 vCPUs (AMD EPYC), summing to 6.2 min.", "r²SCAN+rVV10 relaxation in a fixed cell, 4 runs (spin-polarised, cell with vacuum): from 6.2 min (42 atoms, 16 k-points, 5 steps) to 19 min (28 atoms, 25 k-points, 6 steps) on 16 vCPUs, summing to 39 min.", "r²SCAN+rVV10 relaxation in a fixed cell, 2 runs (spin-polarised, cell with vacuum): 14 min (56 atoms, 15 k-points, 5 steps) and 23 min (84 atoms, 8 k-points, 4 steps) on 32 vCPUs (Intel Xeon).", "r²SCAN+rVV10 single point, 7 runs (spin-polarised): from 3.8 min (14 atoms, 490 k-points) to 14 min (28 atoms, 49 k-points, cell with vacuum) on 16 vCPUs, summing to 55 min.", "r²SCAN+rVV10 single point, 4 runs (spin-polarised): from 8.9 min (28 atoms, 252 k-points) to 22 min (84 atoms, 18 k-points, cell with vacuum) on 32 vCPUs (Intel Xeon), summing to 65 min.", "Together these used 81 vCPU-hours.", "These runs were for 6 cuts of its faces together."]}}